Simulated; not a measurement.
{"film": "amorphous In–Ga–Zn oxide (In:Ga:Zn = 1:1:2)", "defect": "one added H", "method": "Plane-wave PAW DFT in VASP 6.6.1, with the potentials In_d, Ga_d_GW, Zn, O and H, at 450 eV, in a periodic amorphous cell of about 72 metal atoms, made self-consistent at the one k-point (¼, ¼, ¼). Each run begins with a rough one in PBEsol, which in a charged cell gives a BRMIX warning, as it starts from neutral atoms. Every run is a single point at a structure that r²SCAN relaxed in our DFT code, in a cell that a learned potential had quenched. A defect's structure is a minimum from a search about one site. It needn't be the lowest there, nor its charge the stable one. The cell has one defect for about 100 O, and a uniform background cancels any charge. Its O are matched to the perfect film's by the least movement, which also names any vacant site, and a distance from the defect is from the nearest of that site and its H. r²SCAN and LAK are meta-GGAs, and HSE06 is a screened hybrid. A quadrupole coupling, as NMR sees it, is C_Q = eQV_zz/h, where V_zz is the largest principal value in size of the electric field gradient at the nucleus, with the atoms at rest and no spin. η is that tensor's asymmetry, from 0 to 1, and near 1 the sign of C_Q means little. Q is 2.85783 for ²H, −25.58 for ¹⁷O, 772 for ¹¹⁵In, 107 for ⁷¹Ga and 122 for ⁶⁷Zn, in mb (Pyykkö, Mol. Phys. 116, 1328, 2018), the last good to 8%. The cores are frozen, so their polarisation is left out. The atoms described are any H, any hydroxyl's O, the nearest metal to any H on metal and, where electrons are trapped, the nearby metal or pair of metals whose spheres gain most s electrons in r²SCAN. Beside an H, those must also match the metals that hold the electrons in our DFT code. If that leaves no O or no metal, the most changed one is added, which is that within 4 Å whose 1s level the defect moves most, up or down. In, Ga and Zn count as bonded to O within 2.65, 2.35 and 2.5 Å, and to H within 2.45, 2.2 and 2.25, and H to O within 1.3.", "film's_making": "The film is modelled by 8 cubic, periodic and stoichiometric cells of 162 atoms, with no surface and no hydrogen of their own. A learned potential cooled each from a melt, at 30 K/ps from 1,900 to 700 K, at no pressure. Most compositions were cooled more slowly, but those like this one then tend to crystallise. r²SCAN relaxed the cells to zero pressure, though a cube keeps a shear stress of about 1 GPa, and aged them: it put a vacancy (neutral, and +2) or a proton at each O, or a hydride beside each metal atom, relaxed, undid that and relaxed again, and kept any form that was over 0.04 eV lower with no O–O or metal–metal bond. A wider search can still find lower ones. A sputtered or ALD film isn't made so, and its structure may differ.", "known_errors": "Against PySCF's r²SCAN with all electrons in 11 small molecules, the gradients at In, Ga and Zn were on average 10 to 12% too small with the usual potentials, and 2 to 4% with semicore ones, which free the next s and p shells. With either they were about 4% too small at O, and 3% too large at H. In four cells of amorphous InGaZnO₄, semicore potentials raised In's by 10%, Ga's by 9% and Zn's by 4%. No value here is corrected for that. In five defects' cells with the usual potentials, a cutoff of 600 eV or four k-points moved an element's in r²SCAN by under 1% on average. No larger cell was tried, and no second code has repeated a film.", "lab_check": "Against seven measured couplings of Zn, Ga and O in crystalline oxides and hydroxides, r²SCAN's median miss was 20%, which misses our bar of 15%, LAK's 20% and HSE06's 18%. r²SCAN's were 20 to 26% too small at three Ga, 43% at the one Zn, and up to 17% too large at three O. With semicore potentials, which we tried afterwards, its median miss was 18%. We found none at In or H, or in a film.", "series": "Quadrupole couplings: added H atoms in amorphous In–Ga–Zn oxide (In:Ga:Zn = 1:1:2)", "cell": {"name": "cell 4, site 85", "atoms_with_no_defect": "In18 Ga18 Zn36 O90", "side_Å": 12.73, "film's_density_g/cm³": 5.67}, "charge": "+1", "hydrogen_is": "a hydroxyl", "atoms_within_4_Å_of_the_defect_or_described_below,_by_their_numbers_in_this_cell,_xyz_in_Å": "H 162: 0.00 0.00 0.00; O 97: 0.12 0.96 0.07; Zn 54: 1.94 1.09 0.91; O 85: 1.17 -2.36 -0.02; Zn 51: -0.96 1.90 1.57; O 145: -1.85 0.66 -2.11; Zn 48: -2.79 -0.36 -0.87; In 2: -0.51 2.30 -1.77; O 109: -0.76 0.41 2.90; In 6: -0.60 -0.57 -3.33; O 102: 2.80 1.86 -0.72; O 76: 0.78 1.09 -3.17; O 101: -1.63 3.11 -0.04; Zn 63: 2.54 0.69 -2.37; O 110: 3.27 -0.34 1.35; Zn 67: 3.09 -1.94 0.06; Zn 68: -1.27 -1.46 3.16; O 155: 0.38 -2.37 2.84; O 116: 1.84 1.81 2.68; Ga 20: 0.63 -3.42 1.38; Zn 39: 0.89 -3.24 -1.72; O 118: -3.74 1.07 0.25; O 141: -3.40 -2.00 -0.45; O 74: 0.94 -2.00 -3.31; Ga 22: 0.84 0.77 3.82", "nuclei": [{"nucleus": "²H of atom 162", "is": "a hydroxyl's H", "neighbours_(and_how_many_O_each_metal_has)": "nearest O at 0.970 and 2.63 Å; its O has Zn at 2.01 Å (4 O), Zn at 2.08 Å (5 O), In at 2.36 Å (6 O)", "C_Q_MHz": {"r²SCAN": 0.292, "LAK": 0.293, "HSE06": 0.294}, "η": {"r²SCAN": 0.02, "LAK": 0.02, "HSE06": 0.02}}, {"nucleus": "¹⁷O of atom 97", "is": "a hydroxyl's O", "neighbours_(and_how_many_O_each_metal_has)": "Zn at 2.01 Å (4 O), Zn at 2.08 Å (5 O), In at 2.36 Å (6 O); H at 0.970 Å", "from_the_defect_Å": 0.97, "in_the_perfect_film": "Zn at 1.91 Å (4 O), Zn at 1.92 Å (5 O), In at 2.14 Å (6 O)", "moved_from_there_Å": 0.18, "in_the_perfect_film_in_r²SCAN": {"C_Q_MHz": 2.82, "η": 0.57}, "C_Q_MHz": {"r²SCAN": -6.76, "LAK": -7.01, "HSE06": -6.8}, "η": {"r²SCAN": 0.22, "LAK": 0.18, "HSE06": 0.23}}, {"nucleus": "¹¹⁵In of atom 2", "is": "the most changed metal within 4 Å", "neighbours": "O at 2.05, 2.14, 2.19, 2.22, 2.25 and 2.36 Å; nearest metal Zn at 3.01 Å", "from_the_defect_Å": 2.95, "in_the_perfect_film": "O at 2.07, 2.14, 2.17, 2.24, 2.25 and 2.33 Å; nearest metal Zn at 3.05 Å", "moved_from_there_Å": 0.11, "in_the_perfect_film_in_r²SCAN": {"C_Q_MHz": 197, "η": 0.82}, "C_Q_MHz": {"r²SCAN": -220, "LAK": -221, "HSE06": -230}, "η": {"r²SCAN": 0.58, "LAK": 0.58, "HSE06": 0.59}}], "other_atoms_within_4_Å": {"columns": "the atom (and its neighbours), its distance from the defect in Å, C_Q in MHz in the perfect film in r²SCAN, the same here in r²SCAN, LAK and HSE06, and η here in r²SCAN", "rows": ["Zn 54 (4 O) 2.40 -24.6 23.1 23.3 23.4 0.56", "O 85 (GaZn2) 2.64 4.38 3.49 3.18 3.63 0.44", "Zn 51 (5 O) 2.64 26.1 21.1 21.6 21.3 0.26", "O 145 (In2Zn2) 2.88 1.84 -1.75 -1.67 -1.78 0.92", "Zn 48 (3 O) 2.95 47.6 51.9 52.5 52.8 0.83", "O 109 (GaZn2) 3.03 4.46 4.86 4.53 5.02 0.35", "In 6 (5 O) 3.43 296 268 264 283 0.29", "O 102 (In2Zn2) 3.44 -1.68 1.98 1.85 2.06 0.76", "O 76 (In3Zn) 3.44 1.85 1.56 1.51 1.60 0.32", "O 101 (InGaZn2) 3.51 3.35 2.72 2.54 2.86 0.58", "Zn 63 (4 O) 3.55 28.1 28.0 28.5 28.2 0.27", "O 110 (InZn3) 3.55 -1.46 1.15 1.13 -1.16 1.00", "Zn 67 (4 O) 3.65 18.5 17.4 17.6 17.8 0.78", "Zn 68 (4 O) 3.71 26.3 26.6 27.0 26.8 0.53", "O 155 (Ga2Zn) 3.72 5.90 5.90 5.50 6.11 0.17", "O 116 (Ga2Zn) 3.72 3.84 4.04 3.83 4.15 0.27", "Ga 20 (4 O) 3.74 -14.5 -12.2 -12.1 -12.6 0.89", "Zn 39 (4 O) 3.77 22.5 21.0 21.3 21.4 0.31", "O 118 (InGaZn2) 3.90 2.45 2.73 2.54 2.88 0.44", "O 141 (InZn2) 3.97 5.09 4.98 4.70 5.13 0.60", "O 74 (InGaZn2) 3.98 3.59 3.59 3.40 3.78 0.96", "Ga 22 (4 O) 3.98 -10.7 -9.7 -9.6 -10.1 0.74"]}, "run_times": ["r²SCAN ground state, with core levels and field gradients, in VASP, 2 runs (162 to 163 atoms): 635 to 636 s each on 16 vCPUs (AMD EPYC, Intel Xeon).", "LAK ground state, with core levels and field gradients, in VASP (163 atoms): 477 s on 16 vCPUs (AMD EPYC).", "HSE06 ground state, with core levels and field gradients, in VASP (163 atoms): 2,734 s on 16 vCPUs (Intel Xeon)."]}